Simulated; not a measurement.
{"formula": "Ba4Ag3Ge20", "space_group": "Pm-3n", "property": "relaxed structure and ground state", "method": {"name": "PBE+D3", "program": "dft", "in_general": "The crystal is relaxed with density functional theory in a plane-wave PAW code, using PBE+D3, with spin. That is PBE, a GGA functional, with the D3(BJ) correction for dispersion forces. DFT starts from a learned potential's guess (PET-MAD or PET-OMat) where that lies near the starting structure, and from the starting structure too where the guess goes far. A few collinear magnetic orders are tried wherever a moment survives, and the relaxation keeps the starting symmetry unless such an order lowers it. All this is at 0 K, for perfectly ordered crystals, without zero-point energy, spin–orbit coupling or a Hubbard U."}, "structure": {"cell": {"a": 10.86}, "sites": [["Ba", "2a", 0, 0, 0], ["Ba", "6c", 0.25, 0, 0.5], ["Ag", "6d", 0.25, 0.5, 0], ["Ge", "16i", 0.183, 0.183, 0.183], ["Ge", "24k", 0, 0.1153, 0.308]], "relaxed_in": "PBE+D3", "starting_structure": "a calculated one from the Materials Project", "before_relaxation": {"space_group": "Pm-3n", "cell": {"a": 11.02}, "sites": [["Ba", "2a", 0, 0, 0], ["Ba", "6c", 0.25, 0, 0.5], ["Ag", "6d", 0.25, 0.5, 0], ["Ge", "16i", 0.1829, 0.1829, 0.1829], ["Ge", "24k", 0, 0.1152, 0.3073]]}}, "values": {"volume_Å3_per_atom": 23.72, "density_g_per_cm3": 6.03, "formation_energy_eV_per_atom": -0.289, "band_gap_eV": 0.0, "magnetic_order": "none"}, "notes_on_the_results": {"notes": ["Relaxed Ba₄Ag₃Ge₂₀: space group Pm-3n, 54 atoms in the primitive cell, 23.72 Å³ per atom, 6.03 g/cm³", "Neighbours: Ba1 has 20 Ge (8 at 3.44 and 12 at 3.57 Å). Ba2 has 20 Ge (8 at 3.64, 8 at 4.04 and 4 at 4.22 Å) and 4 Ag at 3.84 Å. Ag has 4 Ge at 2.55 Å and 4 Ba at 3.84 Å. Ge1 has 4 Ge at 2.52 Å, 4 Ba (1 at 3.44 and 3 at 4.04 Å) and 3 Ag at 4.04 Å [9 more Ge at 3.97 to 4.08 Å]. Ge2 has 3 Ge (1 at 2.50 and 2 at 2.52 Å), 1 Ag at 2.55 Å and 4 Ba (1 at 3.57, 2 at 3.64 and 1 at 4.22 Å) [11 more Ge at 4.04 to 4.17 Å].", "Formation energy: −0.289 eV per atom, from bcc Ba (space group Im-3m), fcc Ag (space group Fm-3m) and Ge (space group Fd-3m).", "Magnetism: no moments survive from a start with parallel spins.", "Band gap (PBE+D3): none, so it is a metal. The density of states at the Fermi level, averaged over about 0.1 eV, is 0.30 per eV per atom."]}, "run_times": {"this_calculation": ["The learned potential PET-MAD, first guess at the structure, which DFT may not use (54 atoms): 9 s on 4 vCPUs (AMD EPYC).", "PBE+D3 single point, 3 runs (54 atoms): from 17 s (32 k-points, spin-polarised, light settings) to 26 s (3×3×3 k-mesh, spin-polarised) on 16 vCPUs, summing to 62 s.", "PBE+D3 single point (54 atoms, 32 k-points, light settings): 23 s on 4 vCPUs (AMD EPYC).", "PBE+D3 relaxation (54 atoms, 32 k-points, 5 steps): 32 s on 16 vCPUs (AMD EPYC).", "PBE+D3 single point with band energies, 2 runs (54 atoms, 54 k-points, bands at 19 k-points): 41 to 46 s each on 16 vCPUs.", "s-dftd3, D3 dispersion energies at several volumes (54 atoms): 1 s on 4 vCPUs (AMD EPYC).", "Together these used 50 vCPU-minutes."]}}